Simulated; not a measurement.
{"formula": "BaAgSeF", "space_group": "P4/nmm", "property": "point defect", "of": {"defect": "Nd on Ag's site"}, "method": {"name": "HSE06 supercell at one k-point, with the atoms held where r²SCAN left them after a search in PBEsol, and corrected for its size, with the 4f electrons of Nd held in the core, as many as Nd³⁺ has", "program": "VASP 6.6.1, with our DFT code for the band gap and the permittivities, and pydefect 0.10.1 for the correction", "known_error": "This sort of defect wasn't checked systematically, but donors' levels deeper than 0.1 eV were 0.3 eV from measured ones on average, and anion vacancies' 0.5 eV; any level at which the 4f shell of Nd gains or loses an electron is missing, and so is any charge that needs one."}, "notes": ["Charges from +2 to 0 were calculated, in a supercell of 48 atoms whose images lie 9.7 Å apart. There, at one mean-value k-point, away from Γ, VASP relaxed ten defect structures with PBEsol, and then, with r²SCAN, the best at each charge that the defect held. A relaxation stops, often at its first step in the second functional, once it is predicted to gain under 4 meV more in the first or 8 meV in the second, and that gain is counted. One that runs out of steps may have up to 50 meV left. The size correction (after Kumagai and Oba) uses a static permittivity of 12.7 to 14.8 by axis.", "Only the nearest neighbours are listed, so longer bonds may be left out.", "The remaining notes are on the crystal's structure and ground state.", "r²SCAN puts Cu's and Ag's filled d levels too high, so such a compound's gap is typically 0.6 to 1.1 eV too narrow, and can close."], "caution": "Some of these results are doubtful; see the notes after them.", "values": {"host_band_gap_eV": 2.27, "stable_charges": null, "transition_levels": [{"charges": "+2/+1", "above_valence_band_eV": null, "below_conduction_band_eV": null}, {"charges": "+1/0", "above_valence_band_eV": null, "below_conduction_band_eV": null}]}, "structure": {"origin_choice": 2, "cell": {"a": 4.354, "c": 9.489}, "sites": [["Ag", "2a", 0.75, 0.25, 0], ["Ba", "2c", 0.25, 0.25, 0.3411], ["Se", "2c", 0.25, 0.25, 0.8185], ["F", "2b", 0.75, 0.25, 0.5]], "relaxed_in": "r²SCAN", "starting_structure": "a calculated one from the Materials Project"}, "ground_state": {"method": "r²SCAN", "program": "our DFT code", "energy_above_hull_meV_per_atom": 0, "magnetic_order": "none"}, "notes_on_the_results": {"notes": ["VASP then ran HSE06 on four of the defect's structures and on the perfect cell, with the atoms held. Those are the states that were stable in r²SCAN or might become so, and the hybrid hasn't tested any other charge. The valence-band top is the perfect cell's highest level, moved by r²SCAN's step from its k-point to the true top, and the gap of 2.3 eV is HSE06's by our DFT code.", "As the Fermi level rises through the gap, the defect's charge seems to go from +2 to +1, then 0. (+2/+1) isn't settled: at a charge of +1, the study in r²SCAN, with self-interaction taken out, traps its electron, and the hybrid binds it less than that study does, and by under 0.6 eV if at all, on a structure from that study. Whatever that state's energy, the charges +2 and 0 cross 2.04 eV above the valence-band top and 0.22 eV below the conduction-band bottom. (+1/0) isn't settled: at a charge of +1, the study in r²SCAN, with self-interaction taken out, traps its electron, and the hybrid binds it less than that study does, and by under 0.6 eV if at all, on a structure from that study. The charge of 0 may not be stable at all, since the state at a charge of +1 may lie lower. No negative state was found to be stable in the gap.", "Counting from the valence-band top, the study from r²SCAN's energies, in the same gap, has (+2/+1) at 1.66 eV; (+1/0) unsettled at 2.18 eV. That study's energy at a charge of +1 isn't plain r²SCAN's, whose self-interaction tends to spread a carrier. The trapped electron's energy is taken from its orbital, as calculated in the same structure without that carrier. Not all of that study's levels are settled.", "At a charge of +2, it has 4 Se at 2.78 Å and 4 Ag at 3.26 Å, where Ag had 4 Se at 2.78 Å and 4 Ag at 3.08 Å. At a charge of 0, it has 4 Se at 2.78 to 2.93 Å and 3 Ag at 2.99 to 3.35 Å, where Ag had 4 Se at 2.78 Å and 4 Ag at 3.08 Å (of which 1 Ag is now 3.46 Å away), and lies 0.4 Å off the site.", "With self-interaction taken out, the study in r²SCAN traps an electron 0.60 eV from the conduction-band bottom, at a charge of +1. Methods can differ by half an eV or more on such a carrier, even on one structure.", "The 4f electrons of Nd are held in the core, so any band edge, level or trapping that they would bring is left out. No run was made at a negative charge, since the search stops where PBEsol shows no level of the defect's own for more electrons, so such a state isn't ruled out.", "These further numbers aren't settled. A state at a charge of +1 isn't counted, since a carrier is bound less than in r²SCAN with its self-interaction taken out. If it is counted, then by HSE06's own states, at +2, +1 and 0, (+2/+1) lies 0.27 eV below the conduction-band bottom, and (+1/0) lies 0.18 eV below the conduction-band bottom."]}, "run_times": {"this_property": ["Our DFT code, r²SCAN single point (8 atoms, 64 k-points): 11 s on 4 vCPUs (AMD EPYC).", "Our DFT code, HSE06 single point (8 atoms, 64 k-points): 13 s on 16 vCPUs (AMD EPYC).", "Our DFT code, r²SCAN single point with band energies (8 atoms, 147 k-points, bands at 4 k-points): 11 s on 4 vCPUs (AMD EPYC).", "Our DFT code, r²SCAN DFPT Γ-point phonons, permittivity and Born charges with their ground state (8 atoms, 72 k-points, further k-points of its own for the field's response): 31 s on 16 vCPUs (AMD EPYC).", "pydefect, finite-size charge corrections, 14 runs: 1 to 6 s each on 4 vCPUs, summing to 43 s.", "Its runs, timed or not, include those on the perfect crystal, and the semilocal search for the defect's structures."]}}